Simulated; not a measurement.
{"formula": "Ca3Zn9Al2", "space_group": "Immm", "property": "optical response and colour of a metal", "method": {"name": "r²SCAN", "program": "dft", "known_error": "In our tests on 21 metals, its reflectance near 633 nm missed the measured one by 4 percentage points in the median, but by 19 to 28 in copper, TiN and AuAl₂, and in an earlier test by 38 in VN."}, "notes": ["The spectrum is that of independent particles, without local fields or spin–orbit coupling. The free electrons' damping isn't calculated, but taken as 0.1 eV. The transitions between bands are smeared by 0.1 eV, and their lifetimes, which would smooth peaks and dips, are left out.", "A reflectance is a flat surface's at normal incidence, and the colour is that of its mirror reflection in daylight. They and ε are means over polarisations. The film is free-standing and has that mean ε, and the sunlight is AM1.5G. The sphere is far smaller than the wavelength, and a value for a range is a mean over photon energy.", "The lowest plasmon is taken as the first energy at which ε₁ rises through zero with an ε₂ under 2, or under 5 if that zero is sharp. The strongest peak of energy loss can lie far higher. Over 8 eV ε₁ often grazes zero, so the plasmon can be many eV wide, and another zero could have counted. Its energy hasn't been tested against measurement."], "values": {"unscreened_plasma_energy_of_free_electrons_eV": 4.72, "least_unscreened_plasma_energy_over_polarisations_eV": 4.16, "polarisation_of_plasmon_and_onset": "along a", "lowest_plasmon_eV": 12.13, "interband_onset_eV": null, "reflectance_percent": {"450 nm": 66, "550 nm": 65, "633 nm": 69, "650 nm": 69}, "permittivity_at_633_nm": {"ε1": -14, "ε2": 22}, "interband_ε2": {"0.5 eV": 76, "0.75 eV": 57, "1 eV": 53, "1.25 eV": 37, "1.5 eV": 31, "2 eV": 21, "3 eV": 11, "5 eV": 4.6}, "plasmonic_quality_−ε1/ε2_at_633_nm": 0.63, "colour_CIELAB": {"L*": 85, "a*": 2, "b*": 0, "C*": 2}, "sunlight_absorbed_by_an_opaque_piece_percent": 30, "daylight_through_a_10_nm_film_percent": 21, "width_of_hyperbolic_range_eV": 0.0, "absorption_of_a_small_sphere_in_water_um2_per_um3": {"400 to 700 nm": 14, "700 to 1350 nm": 3.7}, "mean_interband_ε2_from_800_to_2500_nm": 49}, "structure": {"cell": {"a": 4.305, "b": 9.193, "c": 12.926}, "sites": [["Ca", "2a", 0, 0, 0], ["Ca", "4i", 0, 0, 0.2954], ["Zn", "2d", 0.5, 0, 0.5], ["Zn", "8l", 0, 0.2821, 0.1324], ["Zn", "8l", 0, 0.3587, 0.3355], ["Al", "4h", 0, 0.1935, 0.5]], "relaxed_in": "r²SCAN", "starting_structure": "a calculated one from the Alexandria database"}, "ground_state": {"method": "r²SCAN", "program": "dft", "energy_above_hull_meV_per_atom": 18, "magnetic_order": "none"}, "notes_on_the_results": {"notes": ["The free electrons' plasma energy is 4.72 eV (5.6 along a, 4.3 along b and 4.2 along c). The plasmon is given for light polarised along a, where the crystal conducts best. With the transitions between bands, the lowest plasmon lies at 12.13 eV, where that polarisation's ε₁ rises through zero and ε₂, with the free electrons' part, is 0.60.", "For light polarised along a, the ε₂ of the transitions between bands is already over 1 at 0.3 eV, the lowest energy that is looked at, so no onset is given. A clear window, in which it stays under 1 just above the plasmon, is looked for only where the plasmon lies under 5 eV.", "At 633 nm, depending on the polarisation, it reflects 66% along a, 73% along b and 69% along c, a contrast of 7 points.", "The absorption of a small sphere of it in water has no strong, clear peak between 0.5 and 5 eV, but rises to 115 μm² per μm³ by 5 eV. The sphere's plasmon needs ε₁ near −3.5 and a small ε₂."]}, "run_times": {"this_property": ["r²SCAN single point with independent-particle optics (14 atoms, 288 k-points, 144-point k-mesh for the optics, 164 bands, k·p interpolation between the k-points): 2.4 min on 4 vCPUs (AMD EPYC)."]}}